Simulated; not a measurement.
{"material": "I4/mmm Gd₂BiO₂(103) on Fm-3m CoSi₂(110)", "family": "joints between two conductors", "design": {"substrate": "CoSi2", "film": "Gd2BiO2", "fit": 1}, "method": "One abrupt interface between two stoichiometric slabs in vacuum, at 0 K, with the film strained to the substrate. Indices are on the axes of each space group's standard setting. Each crystal was relaxed beforehand in r²SCAN+rVV10 in VASP. The learned potential PET-MAD ranked its faces and endings, and with D3 chose the arrangement, and but for magnetic metals and some other magnets set the film's thinning and inner displacements and each slab's far face, which DFT holds as they are. r²SCAN+rVV10 in our DFT code (PAW, 480 eV, dipole correction) relaxed up to 6 Å on each side of the interface, and the same atoms of each slab alone, for up to three pairs of endings. The values are those of the pair with the highest work of separation less the cost of its two cuts, which is the potential's less what the bare slabs gain in DFT.", "check_against_measurements": {"summary": "The works were compared with published values for 30 pairs. The 6 pairs of solid elements, whose values rest on estimated surface energies, were 0.27 J/m² off (root mean square), but the 24 of a metal on a carbide, nitride or boride, mostly measured as liquid drops and then raised by 28% (the median by which the solid metals' calculated surface energies exceed their liquids' measured surface tensions), were 1.3 J/m² too high on average, and their differences hardly beat predicting none (1.15 against 1.26 J/m²). The work functions of 41 faces, nearly all of elements, were 0.31 eV off, and 0.11 eV too low on average. Works between other compounds, and the distance, are unchecked. About a fifth of the library was added after this comparison: most of its magnets, ordered alloys and semimetals, every crystal of over 24 atoms, and those with Pr, Nd or a noble gas.", "properties": {"work of separation": {"bar": "missed, with an error in a change of 1.18 J/m², against a bar of 0.45 and 1.44 for predicting no change", "least_change_taken_as_resolved": "1.45 J/m²"}, "contact potential": {"bar": "missed, with an error in a change of 0.41 eV, against a bar of 0.30 and 0.82 for predicting no change", "least_change_taken_as_resolved": "0.45 eV"}}}, "known_limit": "Where our DFT code holds a lanthanide's 4f shell in the core, it uses pslibrary's PAW files with an added f projector. That projector was set by agreement with VASP, so a repeat in VASP isn't wholly independent.", "warnings": ["The 4f electrons of Gd are held in the core, as for a trivalent atom, by pslibrary's PAW files with an added f projector that was set by agreement with VASP.", "Nothing tests whether the two crystals would react, or whether this interface could be grown. Other faces, endings or oxygen contents can give very different values."], "substrate": {"formula": "CoSi2", "space_group": "Fm-3m", "lattice_lengths_A": [5.308, 5.308, 5.308], "face": "(110)", "cells_in_the_ending": 1, "outer_planes_before_relaxing": "CoSi₂, CoSi₂ at 1.9 Å", "bare_work_function_eV": 5.02}, "film": {"formula": "Gd2BiO2", "space_group": "I4/mmm", "lattice_lengths_A": [3.882, 3.882, 13.511], "face": "(103)", "cells_in_the_ending": 1, "outer_planes_before_relaxing": "O, Gd₂Bi at 0.7 Å, O at 1.5 Å, O at 2.9 Å", "note": "The lattice lengths are the unstrained crystal's, and the bare levels the strained film's.", "bare_work_function_eV": 3.69}, "fit": "4 cells of Gd₂BiO₂(103) on 7 of CoSi₂(110), with [3-1-1] along [1-11], in 139.5 Å² and 227 atoms; the film is strained by +1.3% and −0.6% in the plane and −0.2% along its normal", "values": {"work_of_separation_J_per_m2": 1.67, "shortest_distance_across_A": 1.72, "contact_potential_eV": -1.33}, "standard_errors": {}, "definitions": {"work_of_separation_J_per_m2": "The energy to part the interface into two relaxed slabs, with the film still strained.", "shortest_distance_across_A": "The shortest distance between an atom of the substrate and one of the film.", "contact_potential_eV": "The film's work function less the substrate's, on the bare faces that join."}, "search": ["the learned potential PET-MAD, with D3's dispersion, relaxed 32 placings, and has a work of separation of 1.73 J/m² for this one", "CoSi₂ ends, before relaxing and in one cell of its face, in CoSi₂, CoSi₂ at 1.9 Å", "Gd₂BiO₂ ends, before relaxing and in one cell of its face, in O, Gd₂Bi at 0.7 Å, O at 1.5 Å, O at 2.9 Å", "the potential has no spin, and was given Y in place of Gd"], "other_endings": [], "bonding": "shortest distance across 1.72 Å (O–Si, the film's atom first); contacts within 1.17 times their covalent radii and 0.7 Å of both atoms' shortest: O–Si 1.4 per nm² at 1.72–1.75 Å, O–Co 1.4 per nm² at 2.09–2.14 Å, Bi–Si 2.2 per nm² at 2.67–2.86 Å, Bi–Co 2.9 per nm² at 2.73–2.98 Å, Gd–Co 3.6 per nm² at 2.74–3.57 Å, Gd–Si 7.9 per nm² at 2.91–3.49 Å", "structure": {"cell_A": [[-7.507, 5.308, 0.0], [-11.26, -10.616, 0.0], [0.0, 0.0, 38.4]], "symbols": "Co Si Si Co Si Si Co Si Si Co Si Si Co Si Si Co Si Si Co Si Si Co Si Si Co Si Si Co Si Si Co Si Si Co Si Si Co Si Si Co Si Si Co Si Si Co Si Si Co Si Si Co Si Si Co Si Si Co Si Si Co Si Si Co Si Si Co Si Si Co Si Si Co Si Si Co Si Si Co Si Si Co Si Si Co Si Si Co Si Si Co Si Si Co Si Si Co Si Si Co Si Si Co Si Si Co Si Si Co Si Si Co Si Si Co Si Si Co Si Si Co Si Si Co Si Si Co Si Si Co Si Si Co Si Si Co Si Si Co Si Si Co Si Si Co Si Si O Gd Bi Gd O O Gd Bi Gd O O Gd Bi Gd O O Gd Bi Gd O O Gd Bi Gd O O Gd Bi Gd O O Gd Bi Gd O O Gd Bi Gd O O Gd Bi Gd O O Gd Bi Gd O O Gd Bi Gd O O Gd Bi Gd O O Gd Bi Gd O O Gd Bi Gd O O Gd Bi Gd O O Gd Bi Gd O", "substrate_atoms": 147, "positions_from_the_learned_potential_A": [[-15.02, -5.3, 7.64], [-13.14, -4.03, 7.7], [-13.14, -1.28, 7.7], [-13.14, -2.65, 9.5], [-7.51, -6.62, 9.48], [-15.01, -3.99, 9.48], [-15.02, -5.31, 11.35], [-13.14, -3.98, 11.38], [-13.14, -1.32, 11.38], [-13.14, -2.65, 13.23], [-7.51, -6.63, 13.23], [-15.01, -3.98, 13.23], [-15.01, -5.28, 15.1], [-13.11, -3.99, 15.07], [-13.1, -1.35, 15.1], [-13.08, -2.74, 16.96], [-7.44, -6.69, 16.96], [-14.98, -4.03, 17.0], [-15.05, -5.35, 18.97], [-13.1, -4.09, 18.73], [-12.96, -1.48, 18.83], [-11.26, -5.3, 7.64], [-9.39, -4.03, 7.7], [-9.39, -1.28, 7.7], [-9.38, -2.65, 9.5], [-11.26, -1.32, 9.48], [-11.26, -3.99, 9.48], [-11.26, -5.31, 11.35], [-9.38, -3.98, 11.38], [-9.38, -1.32, 11.38], [-9.38, -2.65, 13.23], [-11.26, -1.33, 13.23], [-11.26, -3.98, 13.23], [-11.22, -5.31, 15.11], [-9.34, -4.0, 15.1], [-9.38, -1.39, 15.13], [-9.35, -2.8, 17.08], [-11.21, -1.39, 16.97], [-11.22, -4.11, 17.04], [-11.29, -5.56, 18.93], [-9.32, -4.19, 18.86], [-9.28, -1.19, 18.62], [-11.26, 0.0, 7.64], [-9.39, 1.28, 7.7], [-1.88, -1.28, 7.7], [-9.38, 2.66, 9.5], [-3.75, -1.32, 9.48], [-11.26, 1.32, 9.48], [-11.26, 0.0, 11.35], [-9.38, 1.33, 11.38], [-1.88, -1.32, 11.38], [-9.38, 2.65, 13.23], [-3.75, -1.33, 13.23], [-11.26, 1.33, 13.23], [-11.24, -0.01, 15.14], [-9.41, 1.35, 15.11], [-1.92, -1.32, 15.09], [-9.48, 2.74, 17.04], [-3.82, -1.22, 17.05], [-11.25, 1.27, 17.03], [-11.17, -0.13, 18.9], [-9.4, 1.33, 18.76], [-1.98, -1.21, 18.83], [-7.51, -5.3, 7.64], [-5.63, -4.03, 7.7], [-5.63, -1.28, 7.7], [-5.63, -2.65, 9.5], [-7.51, -1.32, 9.48], [-7.51, -3.99, 9.48], [-7.51, -5.31, 11.35], [-5.63, -3.98, 11.38], [-5.63, -1.32, 11.38], [-5.63, -2.65, 13.23], [-7.51, -1.33, 13.23], [-7.51, -3.98, 13.23], [-7.46, -5.31, 15.14], [-5.6, -3.96, 15.15], [-5.65, -1.36, 15.15], [-5.6, -2.66, 17.17], [-7.48, -1.41, 16.95], [-7.44, -4.08, 17.07], [-7.39, -5.55, 18.95], [-5.57, -4.19, 18.82], [-5.66, -1.12, 18.91], [-7.51, 0.0, 7.64], [-5.63, 1.28, 7.7], [-16.89, -6.58, 7.7], [-5.63, 2.66, 9.5], [-7.51, 3.99, 9.48], [-7.51, 1.32, 9.48], [-7.51, 0.0, 11.35], [-5.63, 1.33, 11.38], [-16.89, -6.63, 11.38], [-5.63, 2.65, 13.23], [-7.51, 3.98, 13.23], [-7.51, 1.33, 13.23], [-7.54, -0.03, 15.12], [-5.66, 1.31, 15.05], [-16.89, -6.57, 15.02], [-5.67, 2.75, 16.83], [-7.57, 4.03, 16.96], [-7.54, 1.47, 16.83], [-7.53, 0.15, 18.57], [-5.7, 1.44, 18.68], [-5.69, 3.98, 18.74], [-3.76, 0.0, 7.64], [-1.88, 1.28, 7.7], [-13.14, -6.58, 7.7], [-13.14, -7.96, 9.5], [-15.01, -6.62, 9.48], [-3.75, 1.32, 9.48], [-3.76, 0.0, 11.35], [-1.88, 1.33, 11.38], [-13.14, -6.63, 11.38], [-13.14, -7.96, 13.23], [-15.01, -6.63, 13.23], [-3.75, 1.33, 13.23], [-3.81, -0.02, 15.12], [-1.92, 1.27, 15.02], [-13.13, -6.55, 15.01], [-13.17, -7.93, 16.75], [-15.04, -6.6, 16.94], [-3.81, 1.39, 16.92], [-3.73, 0.23, 18.95], [-13.08, -9.2, 18.59], [-13.26, -6.76, 18.68], [-0.0, 0.0, 7.64], [-16.89, -4.03, 7.7], [-9.39, -6.58, 7.7], [-9.38, -7.96, 9.5], [-11.26, -6.62, 9.48], [-11.26, -9.29, 9.48], [-0.0, 0.0, 11.35], [-16.89, -3.98, 11.38], [-9.38, -6.63, 11.38], [-9.38, -7.96, 13.23], [-11.26, -6.63, 13.23], [-11.26, -9.29, 13.23], [-0.03, -0.01, 15.08], [-16.9, -4.0, 15.05], [-9.35, -6.63, 15.08], [-9.36, -8.0, 16.93], [-11.26, -6.68, 16.93], [-11.29, -9.28, 16.88], [-11.31, -10.57, 18.81], [-16.93, -4.08, 18.66], [-9.31, -6.67, 18.66], [-6.18, -1.28, 30.76], [-4.76, -2.78, 29.94], [-8.73, 1.58, 30.0], [-8.14, -2.02, 30.06], [-6.73, -3.52, 29.29], [-4.51, -3.06, 27.8], [-10.56, 0.69, 27.12], [-7.09, -0.25, 27.13], [-6.47, -3.79, 27.06], [-9.72, 2.63, 26.39], [-10.23, 0.36, 24.94], [-8.79, -1.2, 24.23], [-5.44, -2.26, 24.22], [-9.38, 2.28, 24.23], [-7.95, 0.74, 23.48], [-8.49, -1.57, 22.02], [-7.08, -3.18, 21.39], [-11.26, 1.27, 21.26], [-7.54, 0.31, 21.32], [-6.03, -1.41, 20.61], [-8.99, -3.93, 30.76], [-7.58, -5.44, 29.94], [-11.55, -1.08, 30.0], [-10.95, -4.67, 30.06], [-9.54, -6.17, 29.29], [-7.32, -5.71, 27.8], [-13.37, -1.96, 27.12], [-9.91, -2.9, 27.13], [-9.29, -6.45, 27.06], [-12.54, -0.02, 26.39], [-13.05, -2.31, 24.94], [-11.58, -3.86, 24.29], [-8.09, -4.75, 24.19], [-12.22, -0.36, 24.23], [-10.78, -1.9, 23.52], [-11.26, -4.16, 22.1], [-9.8, -5.71, 21.47], [-14.17, -1.4, 21.37], [-10.57, -2.17, 21.34], [-9.1, -3.69, 20.51], [-11.81, -6.59, 30.76], [-10.39, -8.09, 29.94], [-14.36, -3.73, 30.0], [-13.77, -7.32, 30.06], [-12.36, -8.82, 29.29], [-10.14, -8.37, 27.8], [-16.19, -4.62, 27.12], [-12.72, -5.56, 27.13], [-12.1, -9.1, 27.06], [-15.35, -2.68, 26.39], [-15.84, -5.03, 24.95], [-14.38, -6.62, 24.29], [-10.84, -7.47, 24.18], [-15.0, -3.11, 24.26], [-13.54, -4.67, 23.58], [-13.93, -7.08, 22.14], [-12.45, -8.55, 21.41], [-16.31, -3.92, 21.24], [-13.16, -5.13, 21.43], [-11.6, -6.56, 20.71], [-3.36, 1.37, 30.76], [-1.95, -0.13, 29.94], [-17.18, -6.38, 30.0], [-5.32, 0.64, 30.06], [-3.91, -0.86, 29.29], [-1.69, -0.41, 27.8], [-7.74, 3.34, 27.12], [-4.28, 2.4, 27.13], [-3.66, -1.14, 27.06], [-18.17, -5.33, 26.39], [-7.4, 2.97, 24.93], [-5.95, 1.4, 24.25], [-2.47, 0.43, 24.23], [-17.8, -5.73, 24.22], [-5.09, 3.31, 23.46], [-5.57, 0.9, 22.09], [-4.07, -0.69, 21.57], [-7.89, 3.98, 21.14], [-4.57, 2.75, 21.31], [-3.16, 1.1, 20.74]], "relaxed_positions_A": [[-15.02, -5.3, 7.64], [-13.14, -4.03, 7.7], [-13.14, -1.28, 7.7], [-13.14, -2.65, 9.5], [-7.51, -6.62, 9.48], [-15.01, -3.99, 9.48], [-15.02, -5.31, 11.35], [-13.14, -3.98, 11.38], [-13.14, -1.32, 11.38], [-13.14, -2.65, 13.23], [-7.51, -6.63, 13.23], [-15.01, -3.98, 13.23], [-15.01, -5.28, 15.1], [-13.11, -3.99, 15.09], [-13.11, -1.36, 15.12], [-13.08, -2.74, 16.99], [-7.42, -6.68, 16.98], [-14.98, -4.04, 17.01], [-15.05, -5.35, 18.99], [-13.07, -4.08, 18.77], [-12.95, -1.46, 18.84], [-11.26, -5.3, 7.64], [-9.39, -4.03, 7.7], [-9.39, -1.28, 7.7], [-9.38, -2.65, 9.5], [-11.26, -1.32, 9.48], [-11.26, -3.99, 9.48], [-11.26, -5.31, 11.35], [-9.38, -3.98, 11.38], [-9.38, -1.32, 11.38], [-9.38, -2.65, 13.23], [-11.26, -1.33, 13.23], [-11.26, -3.98, 13.23], [-11.23, -5.31, 15.11], [-9.35, -3.99, 15.12], [-9.38, -1.39, 15.15], [-9.34, -2.78, 17.1], [-11.21, -1.38, 16.97], [-11.21, -4.11, 17.06], [-11.26, -5.55, 18.96], [-9.32, -4.17, 18.89], [-9.29, -1.19, 18.66], [-11.26, 0.0, 7.64], [-9.39, 1.28, 7.7], [-1.88, -1.28, 7.7], [-9.38, 2.66, 9.5], [-3.75, -1.32, 9.48], [-11.26, 1.32, 9.48], [-11.26, 0.0, 11.35], [-9.38, 1.33, 11.38], [-1.88, -1.32, 11.38], [-9.38, 2.65, 13.23], [-3.75, -1.33, 13.23], [-11.26, 1.33, 13.23], [-11.24, -0.01, 15.14], [-9.41, 1.36, 15.13], [-1.91, -1.32, 15.11], [-9.46, 2.74, 17.06], [-3.81, -1.21, 17.07], [-11.25, 1.29, 17.04], [-11.18, -0.11, 18.89], [-9.41, 1.34, 18.8], [-1.99, -1.21, 18.86], [-7.51, -5.3, 7.64], [-5.63, -4.03, 7.7], [-5.63, -1.28, 7.7], [-5.63, -2.65, 9.5], [-7.51, -1.32, 9.48], [-7.51, -3.99, 9.48], [-7.51, -5.31, 11.35], [-5.63, -3.98, 11.38], [-5.63, -1.32, 11.38], [-5.63, -2.65, 13.23], [-7.51, -1.33, 13.23], [-7.51, -3.98, 13.23], [-7.46, -5.31, 15.14], [-5.6, -3.96, 15.16], [-5.64, -1.37, 15.16], [-5.6, -2.65, 17.18], [-7.48, -1.38, 16.98], [-7.45, -4.08, 17.08], [-7.39, -5.54, 18.98], [-5.59, -4.17, 18.82], [-5.64, -1.12, 18.94], [-7.51, 0.0, 7.64], [-5.63, 1.28, 7.7], [-16.89, -6.58, 7.7], [-5.63, 2.66, 9.5], [-7.51, 3.99, 9.48], [-7.51, 1.32, 9.48], [-7.51, 0.0, 11.35], [-5.63, 1.33, 11.38], [-16.89, -6.63, 11.38], [-5.63, 2.65, 13.23], [-7.51, 3.98, 13.23], [-7.51, 1.33, 13.23], [-7.53, -0.03, 15.12], [-5.66, 1.32, 15.08], [-16.89, -6.59, 15.05], [-5.68, 2.72, 16.88], [-7.56, 4.04, 16.98], [-7.54, 1.45, 16.86], [-7.52, 0.16, 18.64], [-5.69, 1.43, 18.74], [-5.67, 3.97, 18.78], [-3.76, 0.0, 7.64], [-1.88, 1.28, 7.7], [-13.14, -6.58, 7.7], [-13.14, -7.96, 9.5], [-15.01, -6.62, 9.48], [-3.75, 1.32, 9.48], [-3.76, 0.0, 11.35], [-1.88, 1.33, 11.38], [-13.14, -6.63, 11.38], [-13.14, -7.96, 13.23], [-15.01, -6.63, 13.23], [-3.75, 1.33, 13.23], [-3.79, -0.0, 15.12], [-1.9, 1.3, 15.05], [-13.13, -6.59, 15.04], [-13.16, -7.93, 16.82], [-15.05, -6.6, 16.96], [-3.8, 1.37, 16.97], [-3.73, 0.22, 18.97], [-13.06, -9.21, 18.65], [-13.28, -6.75, 18.73], [-0.0, 0.0, 7.64], [-16.89, -4.03, 7.7], [-9.39, -6.58, 7.7], [-9.38, -7.96, 9.5], [-11.26, -6.62, 9.48], [-11.26, -9.29, 9.48], [-0.0, 0.0, 11.35], [-16.89, -3.98, 11.38], [-9.38, -6.63, 11.38], [-9.38, -7.96, 13.23], [-11.26, -6.63, 13.23], [-11.26, -9.29, 13.23], [-0.02, -0.0, 15.08], [-16.89, -3.98, 15.08], [-9.35, -6.64, 15.11], [-9.36, -8.0, 16.97], [-11.26, -6.66, 16.95], [-11.29, -9.29, 16.91], [-11.31, -10.59, 18.86], [-16.93, -4.1, 18.67], [-9.29, -6.66, 18.69], [-6.2, -1.27, 30.93], [-4.78, -2.77, 30.1], [-8.75, 1.59, 30.16], [-8.16, -2.0, 30.22], [-6.75, -3.5, 29.45], [-4.53, -3.04, 27.96], [-10.58, 0.71, 27.28], [-7.12, -0.23, 27.29], [-6.49, -3.78, 27.22], [-9.75, 2.64, 26.55], [-10.26, 0.37, 25.06], [-8.8, -1.19, 24.33], [-5.5, -2.26, 24.35], [-9.42, 2.31, 24.34], [-7.98, 0.76, 23.57], [-8.5, -1.58, 22.1], [-7.07, -3.21, 21.46], [-11.18, 1.26, 21.29], [-7.58, 0.34, 21.37], [-6.04, -1.42, 20.61], [-9.01, -3.92, 30.93], [-7.6, -5.42, 30.1], [-11.57, -1.06, 30.16], [-10.97, -4.66, 30.22], [-9.57, -6.15, 29.45], [-7.34, -5.7, 27.96], [-13.39, -1.95, 27.28], [-9.93, -2.89, 27.29], [-9.31, -6.43, 27.22], [-12.56, -0.01, 26.55], [-13.08, -2.29, 25.06], [-11.59, -3.85, 24.39], [-8.13, -4.74, 24.33], [-12.26, -0.33, 24.34], [-10.81, -1.88, 23.6], [-11.25, -4.15, 22.19], [-9.8, -5.71, 21.54], [-14.15, -1.4, 21.38], [-10.6, -2.14, 21.4], [-9.1, -3.66, 20.52], [-11.83, -6.57, 30.93], [-10.41, -8.07, 30.1], [-14.38, -3.72, 30.16], [-13.79, -7.31, 30.22], [-12.38, -8.81, 29.45], [-10.16, -8.35, 27.96], [-16.21, -4.6, 27.28], [-12.75, -5.54, 27.29], [-12.12, -9.09, 27.22], [-15.38, -2.66, 26.55], [-15.87, -5.0, 25.07], [-14.39, -6.6, 24.41], [-10.83, -7.37, 24.31], [-15.04, -3.06, 24.36], [-13.57, -4.63, 23.66], [-13.93, -7.07, 22.25], [-12.44, -8.56, 21.49], [-16.33, -3.92, 21.27], [-13.18, -5.1, 21.49], [-11.63, -6.55, 20.76], [-3.38, 1.39, 30.93], [-1.97, -0.11, 30.1], [-17.2, -6.37, 30.16], [-5.34, 0.65, 30.22], [-3.94, -0.85, 29.45], [-1.71, -0.39, 27.96], [-7.76, 3.36, 27.28], [-4.3, 2.42, 27.29], [-3.68, -1.12, 27.22], [-18.19, -5.32, 26.55], [-7.42, 2.99, 25.06], [-5.96, 1.4, 24.36], [-2.52, 0.47, 24.38], [-17.84, -5.71, 24.33], [-5.11, 3.32, 23.56], [-5.57, 0.88, 22.19], [-4.06, -0.71, 21.63], [-7.87, 3.97, 21.2], [-4.58, 2.75, 21.39], [-3.14, 1.09, 20.83]], "largest_force_eV_per_A": 0.059}, "run_times": ["structure search with the learned potential PET-MAD and D3 (227 atoms): 354 s on 16 vCPUs (AMD EPYC).", "r²SCAN+rVV10 relaxation of a slab in our DFT code, 2 runs (80 to 227 atoms): 540 to 2,355 s each on 16 vCPUs (AMD EPYC).", "r²SCAN+rVV10 single point of a slab in our DFT code (227 atoms): 729 s on 60 vCPUs (Intel Xeon).", "r²SCAN+rVV10 relaxation of a slab in our DFT code (147 atoms): 295 s on 16 vCPUs (AMD EPYC).", "r²SCAN+rVV10 single point of a slab in our DFT code (147 atoms): 149 s on 16 vCPUs (Intel Xeon).", "r²SCAN+rVV10 single point of a slab in our DFT code (80 atoms): 132 s on 16 vCPUs (AMD EPYC).", "a step, with no result as it stopped with an error, 2 runs: 6 s each on 16 vCPUs (Intel Xeon)."]}